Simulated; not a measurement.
{"material": "amorphous SiO₂/largely crystalline HfO₂ with an oxide layer of 50% Ba and 50% Bi", "family": "dipole layers between amorphous silica and largely crystalline hafnia", "design": {"dopant": "Ba", "codopant": "Bi", "share": 50}, "added_cations_1e14_per_cm2": {"Ba": 3.63, "Bi": 3.63}, "method": "Learned potentials made this structure. NEP89 quenched the two films, and PET-MAD relaxed them, and then, with every mass set to 25 u, melted the middle of the stack at 5000 K, held it at 3200 K for 4.5 ps, cooled it to 1400 K in 9 ps and then to 100 K, and relaxed it. r²SCAN at 500 eV (PAW, Γ point, dipole correction) then relaxed it for up to 12 steps, towards 0.12 eV/Å. Atoms tagged 0 stayed where the potentials put them, and those tagged 2 moved as one body. The undoped stacks' and crystalline oxides' values were calculated beforehand in the DFT code, with the same PAW files. A threshold shift is the vacuum step of a blank, which is the same stack with a layer of HfO₂, less this stack's.", "check_against_measurements": "This method missed its check: for six elements, differences between mean shifts were 0.32 V off, where 0.25 was allowed and predicting no change gives 0.44. That supports a large change's direction, and not its size. The other quantities are unchecked. No measured shift was compared for Ba. No measured shift was compared for Bi.", "limits": "There is no silicon channel, gate metal or fixed charge, and the layer was put at the interface by hand. The potentials have no explicit long-range electrostatics. PET-MAD's energies favour large dipoles more than r²SCAN's do, so it probably exaggerates differences between layers. The slab's free faces can set its gap. The melt's height is fixed by an assumed volume for each oxide, which the added thickness mostly repeats.", "note": "This is one small glass. Its step scatters from glass to glass by 0.6 to 1.2 V, depending on the layer, so only the mean of many is a prediction. A state's shares are as the DFT code divides it among the atoms, and another division would give other shares.", "zero_of_the_shifts": "The blank only adds HfO₂ to HfO₂, which should shift nothing, yet its vacuum step lies 0.26 ± 0.05 V from that of the stack with no layer, for an unknown cause. So the zero of these shifts is unsure by about that much, and those from the blank were mostly more negative than the measured ones.", "threshold_shift_of_all_cells_V": {"mean": -1.156, "standard_error": 0.077, "cells": 127, "mean_from_the_stack_with_no_layer": -0.893}, "r2SCAN": {"vacuum_step_hafnia_less_silica_eV": -1.389, "slab_gap_eV": 3.457, "highest_filled_state_shares": {"O": 0.78, "Si": 0.01, "Hf": 0.02, "Ba": 0.02, "Bi": 0.16}, "lowest_empty_state_shares": {"O": 0.44, "Si": 0.01, "Hf": 0.06, "Ba": 0.08, "Bi": 0.41}, "threshold_shift_V": 0.363, "largest_force_left_eV_per_angstrom": 0.321, "dopants": {"Ba": {"effective_coordination_number": 5.78, "oxygen_bond_angstrom": 2.711, "share_of_its_oxygens_on_Si": 0.27, "share_of_its_oxygens_on_Hf": 0.73}, "Bi": {"effective_coordination_number": 4.15, "oxygen_bond_angstrom": 2.253, "share_of_its_oxygens_on_Si": 0.38, "share_of_its_oxygens_on_Hf": 0.62}}, "Si_O_Si_bridges": 44, "oxygens_on_one_Si": 8, "O_O_bonds": 0}, "structure_from_the_learned_potentials": {"cell_angstrom": [10.5, 10.5, 30.0], "elements": "O Si O Si O O O O O O Si O Si O O O O Si O Si O O O Si O O Si O O O O Si Si Si O O Si O Si O O O O O O O Si Si Si O Si O Si Si O Si O O O O Si O Si Si O O O O O O Si O O Hf O O O O O O O Hf O O Hf O O Hf Hf Hf Hf O O O O O Hf O O O O O Hf O Hf Hf Hf O Hf O Hf Hf O O O Hf O Hf Hf O O O O Hf O O O O O O Hf O O Hf O O Hf O O Hf Hf O O O O O Ba O Ba O Bi O Ba Bi O O O Bi Ba Bi O O", "tags": "100011000101101101011011100110011111000111001110001001111000010000000100112112122211122211122211212112212121122112112112212212222112221121122211111111111111111111", "positions_angstrom": [[1.511, 3.253, 10.286], [8.499, 0.38, 6.615], [6.005, 5.307, 8.208], [9.253, 5.872, 7.15], [8.391, 2.523, 11.487], [6.771, 4.061, 10.326], [2.183, 1.842, 8.396], [8.112, 10.235, 8.058], [0.698, 2.908, 6.476], [6.238, 9.123, 9.689], [9.8, 2.844, 7.323], [10.089, 6.054, 10.844], [1.01, 1.926, 9.485], [5.594, 0.103, 7.589], [2.895, 3.721, 12.308], [8.823, 10.481, 10.994], [1.512, 9.627, 8.065], [6.333, 7.974, 10.857], [10.091, 1.973, 8.659], [9.311, 7.209, 10.004], [4.268, 3.752, 9.885], [7.318, 10.379, 5.603], [6.782, 1.133, 9.819], [2.886, 4.082, 10.67], [6.164, 8.453, 12.387], [7.854, 5.862, 6.318], [1.434, 7.113, 6.301], [0.345, 9.801, 12.475], [2.85, 8.248, 10.027], [1.994, 0.681, 6.036], [9.397, 4.352, 7.689], [0.376, 0.418, 13.706], [10.35, 9.962, 10.932], [1.558, 3.362, 13.243], [0.374, 4.372, 12.834], [5.114, 6.923, 10.524], [5.011, 2.874, 6.4], [5.503, 6.865, 6.1], [4.252, 7.87, 6.108], [7.84, 7.37, 10.663], [3.398, 7.218, 12.508], [0.862, 0.597, 10.376], [9.069, 6.907, 8.414], [4.816, 9.271, 5.392], [10.24, 8.559, 10.15], [2.714, 5.67, 10.485], [7.423, 3.805, 11.813], [2.5, 8.381, 8.456], [2.096, 2.129, 6.792], [8.59, 2.023, 6.593], [3.517, 7.024, 10.937], [5.71, 4.23, 5.819], [5.738, 3.947, 9.084], [9.855, 5.608, 12.419], [8.328, 4.998, 12.394], [7.683, 1.103, 11.172], [1.128, 1.79, 13.197], [1.685, 7.072, 7.921], [0.053, 6.23, 6.182], [9.991, 10.393, 6.309], [1.025, 9.971, 6.535], [6.371, 3.421, 12.999], [6.66, 10.376, 8.771], [6.28, 5.552, 6.607], [3.852, 8.416, 7.575], [5.303, 1.534, 5.518], [3.381, 3.003, 6.366], [5.571, 2.79, 7.945], [1.128, 8.597, 5.706], [1.316, 10.134, 14.791], [5.718, 0.02, 5.966], [2.946, 6.941, 5.615], [4.104, 3.531, 16.875], [4.677, 9.778, 18.991], [6.404, 9.26, 22.788], [3.463, 3.198, 19.592], [1.414, 8.297, 17.369], [6.401, 4.013, 22.789], [4.42, 1.626, 14.473], [8.154, 3.687, 24.6], [8.154, 8.939, 24.601], [4.652, 5.128, 23.083], [10.121, 10.46, 18.796], [1.153, 0.042, 20.959], [9.845, 1.188, 20.382], [9.902, 9.262, 22.785], [1.16, 1.245, 24.548], [8.152, 10.376, 23.075], [6.376, 1.705, 14.218], [2.694, 1.635, 20.461], [8.043, 3.983, 19.337], [9.906, 1.287, 22.594], [4.654, 1.245, 24.547], [2.9, 4.015, 22.79], [8.11, 0.094, 20.96], [0.887, 2.47, 20.173], [4.654, 10.375, 23.076], [4.685, 0.471, 20.809], [1.151, 3.685, 24.608], [8.322, 7.614, 19.934], [5.765, 8.307, 19.715], [6.403, 6.538, 22.598], [2.902, 7.791, 24.179], [8.289, 2.594, 20.76], [2.902, 2.538, 24.175], [6.575, 6.73, 20.509], [9.903, 2.541, 24.176], [6.65, 5.501, 18.885], [9.849, 6.481, 20.44], [1.148, 8.938, 24.602], [1.153, 5.126, 23.082], [4.722, 4.505, 18.558], [6.162, 3.075, 19.319], [2.905, 1.292, 22.588], [6.423, 0.401, 18.628], [2.717, 6.591, 20.459], [4.648, 3.685, 24.603], [3.411, 7.386, 17.234], [1.272, 9.392, 19.062], [9.906, 4.01, 22.789], [8.146, 1.248, 24.545], [1.186, 5.351, 20.951], [1.159, 6.498, 24.552], [1.152, 10.378, 23.074], [2.895, 5.764, 18.617], [2.907, 6.541, 22.595], [2.901, 9.266, 22.793], [9.902, 6.537, 22.598], [8.155, 6.497, 24.553], [9.613, 5.261, 18.858], [6.605, 1.38, 20.459], [6.401, 1.288, 22.589], [4.654, 8.935, 24.601], [6.404, 7.789, 24.18], [2.11, 3.599, 14.783], [8.138, 5.264, 21.029], [9.903, 7.794, 24.177], [4.626, 5.691, 20.752], [0.875, 7.786, 20.223], [6.401, 2.54, 24.173], [8.155, 5.127, 23.08], [4.653, 6.495, 24.557], [2.8, 0.376, 18.838], [6.616, 10.225, 14.914], [8.999, 2.468, 18.282], [3.2, 8.325, 19.417], [4.31, 5.29, 14.274], [9.354, 0.652, 14.19], [7.144, 7.731, 17.32], [3.014, 7.222, 15.35], [8.063, 9.295, 13.688], [9.982, 6.813, 13.452], [4.048, 9.242, 13.845], [0.52, 8.008, 15.218], [7.165, 2.345, 15.906], [4.945, 6.086, 17.085], [4.605, 9.013, 17.137], [8.127, 0.919, 17.068], [1.097, 3.932, 18.177], [3.062, 2.009, 15.958], [8.961, 8.525, 15.644], [6.827, 0.702, 12.478]]}, "structure_after_r2SCAN": {"cell_angstrom": [10.5, 10.5, 30.0], "elements": "O Si O Si O O O O O O Si O Si O O O O Si O Si O O O Si O O Si O O O O Si Si Si O O Si O Si O O O O O O O Si Si Si O Si O Si Si O Si O O O O Si O Si Si O O O O O O Si O O Hf O O O O O O O Hf O O Hf O O Hf Hf Hf Hf O O O O O Hf O O O O O Hf O Hf Hf Hf O Hf O Hf Hf O O O Hf O Hf Hf O O O O Hf O O O O O O Hf O O Hf O O Hf O O Hf Hf O O O O O Ba O Ba O Bi O Ba Bi O O O Bi Ba Bi O O", "tags": "100011000101101101011011100110011111000111001110001001111000010000000100112112122211122211122211212112212121122112112112212212222112221121122211111111111111111111", "positions_angstrom": [[1.486, 3.326, 10.199], [8.499, 0.38, 6.615], [6.005, 5.307, 8.208], [9.253, 5.872, 7.15], [8.419, 2.578, 11.451], [6.809, 4.088, 10.268], [2.183, 1.842, 8.396], [8.112, 10.235, 8.058], [0.698, 2.908, 6.476], [6.224, 9.16, 9.725], [9.8, 2.844, 7.323], [10.074, 6.045, 10.766], [1.013, 1.944, 9.476], [5.594, 0.103, 7.589], [2.838, 3.72, 12.244], [8.897, 10.559, 10.912], [1.512, 9.627, 8.065], [6.346, 7.978, 10.851], [10.091, 1.973, 8.659], [9.326, 7.245, 9.979], [4.28, 3.758, 9.895], [7.318, 10.379, 5.603], [6.811, 1.171, 9.764], [2.872, 4.108, 10.622], [6.194, 8.421, 12.4], [7.854, 5.862, 6.318], [1.434, 7.113, 6.301], [0.359, 9.866, 12.486], [2.867, 8.275, 10.018], [1.994, 0.681, 6.036], [9.397, 4.352, 7.689], [0.476, 0.587, 13.639], [10.406, 9.997, 10.919], [1.457, 3.384, 13.118], [0.384, 4.523, 12.798], [5.132, 6.934, 10.511], [5.011, 2.874, 6.4], [5.503, 6.865, 6.1], [4.252, 7.87, 6.108], [7.865, 7.427, 10.654], [3.402, 7.274, 12.472], [0.94, 0.595, 10.346], [9.069, 6.907, 8.414], [4.816, 9.271, 5.392], [10.275, 8.572, 10.175], [2.735, 5.7, 10.451], [7.423, 3.838, 11.755], [2.5, 8.381, 8.456], [2.096, 2.129, 6.792], [8.59, 2.023, 6.593], [3.531, 7.051, 10.913], [5.71, 4.23, 5.819], [5.738, 3.947, 9.084], [9.817, 5.645, 12.332], [8.302, 5.03, 12.365], [7.742, 1.158, 11.089], [0.812, 1.946, 12.791], [1.685, 7.072, 7.921], [0.053, 6.23, 6.182], [9.991, 10.393, 6.309], [1.025, 9.971, 6.535], [6.297, 3.454, 12.858], [6.66, 10.376, 8.771], [6.28, 5.552, 6.607], [3.852, 8.416, 7.575], [5.303, 1.534, 5.518], [3.381, 3.003, 6.366], [5.571, 2.79, 7.945], [1.128, 8.597, 5.706], [1.731, 10.685, 14.573], [5.718, 0.02, 5.966], [2.946, 6.941, 5.615], [4.267, 3.548, 16.263], [4.389, 9.746, 18.431], [6.101, 9.278, 22.238], [3.204, 3.076, 18.876], [1.036, 8.237, 16.936], [6.098, 4.031, 22.24], [4.342, 1.5, 14.241], [7.851, 3.705, 24.05], [7.851, 8.956, 24.051], [4.349, 5.145, 22.533], [9.854, 10.452, 18.258], [0.864, 0.052, 20.417], [9.549, 1.266, 19.815], [9.6, 9.279, 22.235], [0.857, 1.262, 23.998], [7.849, 10.394, 22.525], [6.274, 1.745, 14.034], [2.41, 1.61, 19.906], [7.766, 3.943, 18.828], [9.603, 1.304, 22.044], [4.351, 1.262, 23.997], [2.597, 4.032, 22.24], [7.839, 0.102, 20.398], [0.647, 2.494, 19.664], [4.351, 10.392, 22.526], [4.386, 0.417, 20.274], [0.848, 3.702, 24.058], [8.003, 7.61, 19.417], [5.42, 8.214, 19.109], [6.1, 6.555, 22.048], [2.599, 7.808, 23.63], [7.966, 2.605, 20.288], [2.599, 2.556, 23.625], [6.259, 6.692, 19.97], [9.6, 2.558, 23.626], [6.365, 5.467, 18.351], [9.541, 6.48, 19.894], [0.846, 8.956, 24.052], [0.85, 5.143, 22.532], [4.498, 4.452, 18.002], [5.91, 3.033, 18.787], [2.602, 1.309, 22.038], [6.1, 0.322, 18.111], [2.413, 6.539, 19.947], [4.346, 3.703, 24.054], [3.051, 7.297, 16.842], [0.974, 9.377, 18.607], [9.603, 4.028, 22.239], [7.843, 1.266, 23.995], [0.871, 5.332, 20.403], [0.856, 6.515, 24.002], [0.849, 10.395, 22.525], [2.638, 5.669, 18.12], [2.604, 6.558, 22.046], [2.598, 9.283, 22.243], [9.6, 6.554, 22.048], [7.852, 6.514, 24.003], [9.3, 5.269, 18.304], [6.306, 1.332, 19.907], [6.098, 1.305, 22.039], [4.351, 8.952, 24.051], [6.101, 7.806, 23.63], [1.925, 3.406, 14.685], [7.844, 5.257, 20.48], [9.6, 7.811, 23.627], [4.329, 5.65, 20.278], [0.581, 7.77, 19.76], [6.098, 2.557, 23.623], [7.852, 5.144, 22.53], [4.35, 6.512, 24.007], [2.505, 0.308, 18.322], [6.649, 10.262, 14.782], [8.882, 2.394, 17.953], [2.888, 8.253, 18.88], [4.201, 5.202, 14.121], [9.533, 0.592, 14.397], [6.926, 7.705, 16.87], [2.297, 6.806, 15.091], [8.075, 9.289, 13.514], [9.897, 6.887, 13.319], [4.054, 9.301, 13.8], [0.465, 8.115, 14.77], [7.259, 2.403, 15.575], [4.678, 6.189, 16.55], [4.155, 9.019, 16.546], [8.141, 0.772, 16.576], [0.749, 3.921, 17.566], [3.028, 1.858, 15.788], [8.817, 8.362, 15.373], [6.877, 0.73, 12.375]]}, "run_times": ["melt and quench of 2 cells with the learned potential PET-MAD, 64 runs (162 atoms): 2,281 to 5,493 s each on 4 vCPUs (AMD EPYC, Intel Xeon).", "r²SCAN relaxation, 128 runs (162 atoms): 98 to 1,058 s each on 16 vCPUs (AMD EPYC, Intel Xeon).", "HSE06 single point, 4 runs (162 atoms): 398 to 1,083 s each on 16 vCPUs (AMD EPYC, Intel Xeon)."]}